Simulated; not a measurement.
{"material": "amorphous Si oxynitride with 20% N", "nominal_atomic_percent": {"N": 12.9, "O": 51.61, "Si": 35.48}, "how_its_cells_were_made": "The learned potential PET-MAD-S 1.6 cooled 6 melts of about 99 atoms (starting temperature 4000 to 4400 K) at 87 to 96 K/ps, with its pressure corrected to DFT's, to 45% of their starting temperature, and then to 300 K in a few ps. VASP, in r²SCAN+rVV10 without spin, then relaxed each glass's atoms and volume at 0 K. Springs kept the hot anions from pairing. So fast a quench leaves more disorder than a real glass has, and the composition may really crystallise or unmix.", "cell": "Number 3 of 6. One cell's values scatter about the glass's.", "atoms_in_the_cell": {"N": 12, "O": 50, "Si": 34}, "structure": {"method": "A learned potential's quench, last relaxed in r²SCAN+rVV10 by our DFT code.", "cubic_cell_side_angstrom": 10.646, "positions_angstrom": {"N": [[4.83, 9.73, 10.08], [0.6, 2.08, 8.49], [6.12, 3.01, 6.24], [9.08, 7.98, 9.64], [4.78, 7.27, 10.31], [3.19, 2.05, 7.02], [4.97, 8.84, 2.21], [3.74, 0.75, 1.7], [3.09, 1.61, 4.25], [9.08, 7.04, 1.69], [7.42, 3.5, 1.55], [2.58, 9.49, 0.76]], "O": [[7.61, 2.34, 4.16], [2.76, 8.0, 8.67], [1.19, 8.63, 5.45], [0.26, 9.86, 9.85], [7.21, 0.44, 6.05], [5.54, 1.39, 8.35], [0.66, 7.59, 3.13], [0.6, 5.29, 1.8], [8.94, 2.19, 6.58], [5.25, 2.33, 0.15], [5.17, 3.79, 8.3], [8.53, 10.24, 8.26], [7.53, 8.76, 3.48], [7.93, 5.61, 10.4], [0.16, 8.54, 7.76], [9.42, 4.01, 3.27], [0.7, 6.34, 9.02], [2.33, 3.22, 2.2], [2.83, 0.87, 9.45], [7.42, 3.02, 9.59], [6.57, 6.66, 3.0], [9.68, 3.66, 10.39], [7.56, 4.75, 7.87], [7.05, 8.19, 0.57], [0.83, 2.47, 5.84], [4.86, 3.08, 2.63], [10.21, 4.18, 7.58], [2.83, 4.13, 5.31], [2.72, 9.23, 3.55], [5.84, 6.04, 6.53], [1.49, 10.64, 7.12], [8.61, 4.63, 5.61], [3.29, 5.48, 9.21], [8.72, 0.02, 0.17], [7.4, 8.48, 6.54], [2.65, 6.67, 4.47], [2.15, 6.05, 6.92], [9.14, 1.51, 2.34], [9.05, 6.6, 4.2], [5.32, 4.77, 0.44], [0.05, 9.99, 1.76], [1.58, 3.76, 10.46], [0.3, 1.57, 0.5], [0.48, 5.25, 4.97], [5.35, 8.11, 4.95], [9.31, 6.57, 7.33], [0.76, 7.66, 0.59], [9.66, 10.0, 5.98], [3.03, 5.59, 1.14], [5.09, 8.29, 7.65]], "Si": [[5.92, 2.58, 9.38], [4.12, 5.76, 10.6], [1.88, 4.44, 1.27], [8.24, 7.15, 0.21], [6.19, 4.54, 7.09], [8.18, 9.93, 6.69], [9.27, 9.71, 9.6], [2.05, 1.2, 8.06], [1.83, 8.03, 4.13], [10.15, 7.3, 8.49], [3.47, 2.14, 2.75], [9.85, 0.62, 1.22], [10.44, 2.66, 7.07], [8.38, 2.84, 2.84], [0.95, 9.26, 0.57], [4.83, 2.33, 7.2], [2.22, 6.46, 8.46], [8.15, 4.01, 0.03], [8.95, 5.05, 7.13], [9.62, 5.11, 4.43], [8.13, 7.28, 3.07], [5.96, 8.16, 3.44], [0.13, 6.84, 1.81], [7.52, 2.02, 5.74], [3.46, 9.76, 2.25], [2.03, 5.5, 5.41], [2.47, 2.51, 5.44], [0.37, 2.77, 10.07], [4.3, 8.37, 9.07], [0.47, 9.52, 6.54], [3.54, 0.11, 0.05], [5.47, 8.54, 0.58], [5.7, 3.44, 1.33], [5.95, 7.72, 6.42]]}}, "density": {"method": "The volume that VASP's r²SCAN+rVV10 gave after the learned potential's quench.", "known_error": "It was 4% from the measured density (root mean square) in 45 oxide glasses and dense films.", "g_per_cm3": 2.65}, "thermal_conductivity": {"method": "Calculated by the harmonic theory of Allen and Feldman, in r²SCAN+rVV10 without spin, by our plane-wave PAW DFT code. That relaxed the cell's atoms again at its volume, to 0.003 eV/Å, and found its force constants by perturbation theory, at 500 eV and Γ. They were interpolated to 4×4×4 wavevectors, with the long-ranged forces of the Born charges. A mode's diffusivity sums its couplings to the others by the heat flux, and we gave that sum's delta function a Gaussian's standard deviation of 1.7 meV, which is four spacings of the lower half of the modes. The modes have Bose–Einstein statistics, and the structure is frozen at every temperature. Anharmonicity, the long free paths of sound waves, any electrons' heat and a film's interfaces are left out.", "known_error": "It usually reads low, and it failed its check on films. For about 55 bulk oxide glasses at room temperature, it gave a median 0.8 of the measured value, and 0.65 to 1.1 for eight in ten. About a quarter of those were measured as diffusivities, which we multiplied by our own heat capacities. For 19 oxide and nitride films the median was 0.8 too, but that range was 0.5 to 1.6, and it predicted the changes between one laboratory's films no better than assuming none. In–Zn and In–Ga–Zn oxides read 0.45 to 0.75, and no oxide of Hf or Zr could be checked. Other temperatures are nearly unchecked, and the cold values can be much lower still, as Si₃N₄'s was at 100 K.", "at_300_k_w_per_m_k": 1.06, "along_x_y_and_z_at_300_k_w_per_m_k": [1.02, 0.987, 1.18], "by_temperature_w_per_m_k": {"100 K": 0.45, "150 K": 0.677, "200 K": 0.844, "250 K": 0.967, "300 K": 1.06, "400 K": 1.19, "500 K": 1.27, "600 K": 1.33}}, "dielectric_response": {"method": "Perturbation theory in r²SCAN+rVV10 by our DFT code, on a shifted 2×2×2 mesh, with the ions' part from the harmonic modes at Γ. One soft mode can dominate that part in a cell.", "known_error": "These weren't themselves checked against measurements. In 356 oxide cells both constants were a median 2% above those of a method in VASP, whose static constant erred by about 25% against measured oxides. That one was 1.6 to 1.8 times too high for five of nine films with much La or Zr, and only 0.4 to 0.6 of the four highest measured constants, those of Nb₂O₅, SrTa₂O₆, LaLuO₃ and a bismuth borate.", "electronic_dielectric_constant": 2.64, "static_dielectric_constant": 5.02, "mean_born_charges_e": {"N": -2.05, "O": -1.72, "Si": 3.25}}, "run_times": ["r²SCAN+rVV10 relaxation, perturbation theory with a field and Allen–Feldman sums in our DFT code (96 atoms): 342 s on 16 vCPUs (AMD EPYC)."]}